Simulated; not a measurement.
{"formula": "CaRh4Ge2", "space_group": "P4_2/mnm", "property": "electric field gradients and quadrupole couplings", "method": {"name": "r²SCAN", "program": "dft", "known_error": "In our tests on 74 crystals, 83 quadrupole couplings of various elements lay typically 10% from the measured ones, and within 25% four times in five, though small ones can be far off."}, "notes": ["The gradients are for atoms at rest. Vzz is the tensor's principal value of largest size. A coupling is the size of eQVzz/h, for the isotope's tabulated quadrupole moment Q (Stone, IAEA, INDC(NDS)-0833, 2021)."], "caution": "Some of these results are doubtful; see the notes after them.", "values": {"sites": {"Ca": {"Vzz_1e21_V_per_m2": -1.71, "asymmetry": 0.57, "Vzz_axis": "at right angles to c (towards a neighbouring Ge)", "isotope": "43Ca", "quadrupole_coupling_size_MHz": 1.69, "highest_NQR_line_MHz": 0.349}, "Rh": {"Vzz_1e21_V_per_m2": -5.73, "asymmetry": 0.11}, "Ge": {"Vzz_1e21_V_per_m2": 6.93, "asymmetry": 0.21, "isotope": "73Ge", "quadrupole_coupling_size_MHz": 32.9, "highest_NQR_line_MHz": 5.45}}}, "structure": {"cell": {"a": 7.685, "c": 3.851}, "sites": [["Ca", "2a", 0, 0, 0], ["Rh", "8i", 0.1582, 0.5763, 0], ["Ge", "4f", 0.2726, 0.2726, 0]], "relaxed_in": "r²SCAN", "starting_structure": "a calculated one from the Alexandria database"}, "ground_state": {"method": "r²SCAN", "program": "dft", "energy_above_hull_meV_per_atom": 49, "magnetic_order": "none"}, "notes_on_the_results": {"notes": ["At Rh and Ge, a coarser mesh of k-points may change the gradient by up to a quarter, or by 0.04 × 10²¹ V/m² where it is small."]}, "run_times": {"this_property": ["r²SCAN single point with electric field gradients (14 atoms, 792 k-points): 17 s on 16 vCPUs (AMD EPYC).", "r²SCAN single point with electric field gradients (14 atoms, 400 k-points): 31 s on 4 vCPUs (AMD EPYC).", "Together these used 6.6 vCPU-minutes."]}}